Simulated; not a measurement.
{"formula": "Sr2MnTeO6", "space_group": "I4/m", "property": "magnetocrystalline anisotropy and orbital moments", "method": {"name": "r²SCAN with spin–orbit coupling, by second variation with a local stand-in for r²SCAN's exchange–correlation kernel in the spins' response", "program": "dft", "known_error": "On insulators with first-row d³ or high-spin d⁵ ions in our tests, it missed the measured anisotropy by up to 0.35 meV per magnetic atom."}, "notes": ["Spin–orbit coupling is added to the collinear state by second variation. In r²SCAN the spin moments within atomic spheres are Mn ±4.12 μB. This calculation leaves out the U, so its moments and gap differ from the ground state's. Without spin–orbit coupling, and on a rough k-mesh, the gap is about 1.2 eV.", "The finest k-mesh has 256 points, with 146 empty bands and a smearing of 0.05 eV.", "The anisotropy is for 0 K, and includes the dipolar energy.", "The remaining notes are on the crystal's structure and ground state.", "In our tests on oxides of divalent Mn or Ni, the gap in r²SCAN with a U was mostly too narrow, by up to 1.8 eV.", "r²SCAN+U can choose the wrong magnetic order, or give one to a crystal that really has none."], "caution": "Some of these results are doubtful; see the notes after them.", "values": {"anisotropy_constant_MJ_per_m3": -0.14, "anisotropy_energy_meV_per_magnetic_atom": -0.11, "easy_plane_at_right_angles_to": "c", "direction_is_clear_of_the_known_error": false}, "structure": {"cell": {"a": 5.651, "c": 8.146}, "sites": [["Sr", "4d", 0, 0.5, 0.25], ["Mn", "2a", 0, 0, 0], ["Te", "2b", 0, 0, 0.5], ["O", "4e", 0, 0, 0.2627], ["O", "8h", 0.2168, 0.3093, 0]], "relaxed_in": "r²SCAN+U (U = 1.7 eV on Mn)", "starting_structure": "a calculated one from the Open Quantum Materials Database"}, "ground_state": {"method": "r²SCAN+U", "program": "dft", "energy_above_hull_meV_per_atom": 0, "magnetic_order": "antiferromagnetic"}, "notes_on_the_results": {"notes": ["In the calculated order, spins are parallel out to 5.65 Å, and opposed in all of the Mn–Mn pairs at 5.71 Å and in none at 7.99 Å. The real crystal's pattern can be another.", "The spins come out lying in the plane at right angles to c. Along c they cost 0.115 meV per magnetic atom more, so K = −0.141 MJ/m³. In our tests on insulators semilocal functionals have missed by as much as this K, so which direction is easiest is in some doubt.", "In meV per magnetic atom, the energy along a less that along c is made of −0.079 from spin–orbit coupling in second variation and −0.036 from the dipolar fields of every atom's moment, an anion's too (without a sample's shape). Half the change in each element's spin–orbit energy is Sr +0.000, Mn −0.036, Te −0.046, O −0.001. That splits what two elements cause together equally between them, and would add up to the first part if second order were exact.", "Orbital moments within atomic spheres are all under 0.002 μB."]}, "run_times": {"this_property": ["r²SCAN single point with force-theorem magnetic anisotropy (20 atoms, 32 k-points, spin-polarised): 59 s on 4 vCPUs (AMD EPYC).", "r²SCAN single point with force-theorem magnetic anisotropy (20 atoms, 32 k-points, 256-point k-mesh for the non-self-consistent bands, spin-polarised): 51 s on 16 vCPUs (AMD EPYC).", "pymatgen, Ewald sums of magnetic dipoles: 2 s on 4 vCPUs (AMD EPYC).", "Together these used 18 vCPU-minutes."]}}